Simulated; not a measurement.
{"formula": "Ni3PdSi4", "space_group": "P2_1/m", "property": "Raman spectrum", "method": {"name": "harmonic modes at Γ, from force constants by perturbation theory in r²SCAN", "program": "The DFT code, with our own scripts for the modes and their symmetries", "known_error": "In our tests on 8 metals, half of 23 measured Raman lines were met within 2.1%, but three were 13 to 15% off."}, "notes": ["Only a few kinds of bond are examined in naming a mode's motion, so it may also stretch others.", "The lines' areas aren't calculated.", "The k-points can move a metal's low modes far: in our tests a denser mesh raised one by half in one metal, and made a large imaginary one real in another."], "caution": "Some of these results are doubtful; see the notes after them.", "values": {"lines_allowed_by_symmetry": 24, "strongest_line_cm-1": null, "strongest_line_percent_of_area": null, "strongest_line_efficiency_1e-9_per_cm_per_sr": null, "total_efficiency_1e-9_per_cm_per_sr": null, "lines": [{"frequency_cm-1": 88, "symmetry": "Bg", "kinetic_energy_and_motion": "Pd 53%, Ni 26%, Si 21%"}, {"frequency_cm-1": 112, "symmetry": "Ag", "kinetic_energy_and_motion": "Pd 46%, Ni 34%, Si 20%"}, {"frequency_cm-1": 146, "symmetry": "Bg", "kinetic_energy_and_motion": "Ni 48%, Pd 36%, Si 17%"}, {"frequency_cm-1": 155, "symmetry": "Bg", "kinetic_energy_and_motion": "Ni 83%, Si 16%"}, {"frequency_cm-1": 159, "symmetry": "Ag", "kinetic_energy_and_motion": "Pd 66%, Ni 21%"}, {"frequency_cm-1": 165, "symmetry": "Ag", "kinetic_energy_and_motion": "Ni 60%, Pd 21%, Si 19%"}, {"frequency_cm-1": 176, "symmetry": "Ag", "kinetic_energy_and_motion": "Ni 63%, Pd 25%"}, {"frequency_cm-1": 180, "symmetry": "Bg", "kinetic_energy_and_motion": "Ni 86%"}, {"frequency_cm-1": 212, "symmetry": "Ag", "kinetic_energy_and_motion": "Ni 74%, Si 22%"}, {"frequency_cm-1": 222, "symmetry": "Ag", "kinetic_energy_and_motion": "Ni 79%, Si 20%"}, {"frequency_cm-1": 236, "symmetry": "Ag", "kinetic_energy_and_motion": "Ni 64%, Si 30%"}, {"frequency_cm-1": 245, "symmetry": "Ag", "kinetic_energy_and_motion": "Ni 75%"}, {"frequency_cm-1": 258, "symmetry": "Ag", "kinetic_energy_and_motion": "Si 56%, Ni 41%; stretches Ni–Si"}, {"frequency_cm-1": 292, "symmetry": "Bg", "kinetic_energy_and_motion": "Si 90%"}, {"frequency_cm-1": 302, "symmetry": "Ag", "kinetic_energy_and_motion": "Si 81%, Ni 17%"}, {"frequency_cm-1": 306, "symmetry": "Bg", "kinetic_energy_and_motion": "Si 80%; stretches Ni–Si and Pd–Si"}, {"frequency_cm-1": 314, "symmetry": "Ag", "kinetic_energy_and_motion": "Si 87%; stretches Ni–Si"}, {"frequency_cm-1": 322, "symmetry": "Bg", "kinetic_energy_and_motion": "Si 88%; stretches Ni–Si"}, {"frequency_cm-1": 332, "symmetry": "Bg", "kinetic_energy_and_motion": "Si 76%, Ni 24%; stretches Ni–Si"}, {"frequency_cm-1": 335, "symmetry": "Ag", "kinetic_energy_and_motion": "Si 83%; stretches Ni–Si and Pd–Si"}, {"frequency_cm-1": 348, "symmetry": "Ag", "kinetic_energy_and_motion": "Si 85%; stretches Ni–Si"}, {"frequency_cm-1": 376, "symmetry": "Ag", "kinetic_energy_and_motion": "Si 76%, Ni 22%; stretches Ni–Si"}, {"frequency_cm-1": 384, "symmetry": "Ag", "kinetic_energy_and_motion": "Si 91%; stretches Ni–Si and Pd–Si"}, {"frequency_cm-1": 411, "symmetry": "Ag", "kinetic_energy_and_motion": "Si 92%; stretches Ni–Si and Pd–Si"}], "optical_modes_by_where_symmetry_allows_them": {"Raman": "16Ag + 8Bg", "infrared": "7Au + 14Bu"}}, "structure": {"cell": {"a": 5.247, "b": 3.362, "c": 11.474, "beta": 90.28}, "sites": [["Ni", "2e", 0.0026, 0.25, 0.3509], ["Ni", "2e", 0.5063, 0.25, 0.4103], ["Ni", "2e", 0.5079, 0.25, 0.9006], ["Pd", "2e", 0.0063, 0.25, 0.8412], ["Si", "2e", 0.1786, 0.25, 0.5395], ["Si", "2e", 0.2023, 0.25, 0.0392], ["Si", "2e", 0.6615, 0.25, 0.2203], ["Si", "2e", 0.6766, 0.25, 0.6979]], "relaxed_in": "r²SCAN", "starting_structure": "an ordered model of a disordered alloy, made by putting other elements into a structure from the Materials Project or the Crystallography Open Database and relaxing it with the learned potential PET-OMat"}, "ground_state": {"method": "r²SCAN", "program": "dft", "energy_above_hull_meV_per_atom": 32, "magnetic_order": "none"}, "notes_on_the_results": {"notes": ["In r²SCAN the crystal has no gap, so any laser would be in resonance.", "A separate calculation of its harmonic spectrum, by frozen waves, found no imaginary mode at its own wavevectors."]}, "run_times": {"this_property": ["r²SCAN DFPT Γ-point phonons with their ground state (16 atoms, 420 k-points): 2.1 h on 16 vCPUs (AMD EPYC)."]}}